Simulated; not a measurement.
{"formula": "Ag2TeO4", "space_group": "Fddd", "property": "Bader charges", "method": {"name": "r²SCAN, with Bader's analysis of the density", "program": "our DFT code", "known_error": "In our tests on over 100 crystals, our DFT code's and VASP's mean charges of an element differed by 0.01 e in the median, and by about 0.3 e at most, in perchlorates, where our DFT code's match a calculation with all the electrons."}, "notes": ["A Bader charge is not an oxidation state: in a salt it's usually smaller, and in an alloy it also counts how the atoms share the space.", "Our own script averages the atoms' charges, and gives any maximum of the density on a bond between two like atoms of a non-metal or metalloid to those atoms.", "Electrons between the atoms, as in an electride, count as an atom's unless the density has a maximum there.", "The values leave out spin–orbit coupling.", "The remaining notes are on the crystal's structure and ground state.", "The crystal's relaxation began in space group C2/c with 14 atoms in the primitive cell, and ended within 0.03 Å of the higher symmetry of space group Fddd.", "A real form can lie above another if it is made at high pressure or temperature. DFT can also misrank two forms, as r²SCAN puts rutile above anatase, and hcp Co above bcc.", "r²SCAN puts Cu's and Ag's filled d levels too high, so such a compound's gap is typically 0.8 to 1.5 eV too narrow, and can close."], "structure": {"origin_choice": 2, "cell": {"a": 6.515, "b": 10.225, "c": 12.964}, "sites": [["Ag", "16f", 0.125, 0.4704, 0.125], ["Te", "8a", 0.125, 0.125, 0.125], ["O", "32h", 0.0337, 0.2656, 0.4538]], "relaxed_in": "r²SCAN", "starting_structure": "a calculated one from the Materials Project"}, "values": {"mean_charges_e": {"Ag": 0.73, "Te": 3.07, "O": -1.13}, "mean_basin_volumes_Å3": {"Ag": 18.7, "Te": 12.8, "O": 14.4}}, "ground_state": {"method": "r²SCAN", "program": "our DFT code", "energy_above_hull_meV_per_atom": 120, "magnetic_order": "none"}, "notes_on_the_results": {"notes": ["The remaining notes are on the crystal's structure and ground state.", "The crystal lies 120 meV per atom above another structure of this formula, one from the Materials Project in space group C2/c."]}, "run_times": {"this_property": ["Our DFT code, r²SCAN single point with Bader charges (14 atoms, 448 k-points): 21 s on 16 vCPUs (Intel Xeon)."]}}